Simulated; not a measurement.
{"molecule": "AgF2", "what": "How silver difluoride ionises, takes up an electron and breaks into ions, in the gas", "formula": "AgF2", "about": "Each species is calculated as one molecule in vacuum, in its lowest form found. Molecules are chosen to fill series, and some have never been made.", "series": ["The ions of MF2, in the gas", "Ions by the loss of F from MF2, in the gas"], "method": {"program": "PySCF 2.15.1, with density fitting. Our own code converges most of its orbitals, by direct minimisation, moves the atoms, and does some of its sums in a faster order.", "structures": "Relaxed in ωB97X-D3(BJ) and def2-TZVP (def2-SVP on C and H past 12 atoms), with core potentials beyond Kr, and with diffuse s and p functions for an anion. Differences of its forces gave the harmonic vibrations. Hirshfeld's charges and spins rest on spherical, spin-restricted Hartree–Fock atoms in their ground configurations, with fractional fillings.", "search": "A neutral's shapes, conformers and spins were searched with the learned potential OrbMol-v2, and then with DFT. Each ion was relaxed in its likely spins, first in def2-SVP, from the neutral's structure, from forms that the potential proposed and, with up to 8 atoms, from stretched and bent ones. It's the lowest form that any start reached, even if its bonds changed. Other isomers weren't searched for, and may lie lower.", "energies": "Differences of single points on those structures, with all electrons and scalar relativity (X2C), in x2c-TZVPPall with diffuse s, p and d functions (on H, x2c-TZVPall with a diffuse s). Each electronic state is the lowest found in ωB97X-D3(BJ), and the other methods start from it. Open shells are unrestricted, and so is a singlet where that was found to lower it. The main method is ωB97M-V, whose VV10 term is added after convergence, and B2GP-PLYP is a double hybrid. Each species has the spin that is lowest in ωB97M-V, unless all three other functionals put another lower. PBE0, and r²SCAN more so, tend to spread a hole or an extra electron too widely, which makes such ions too stable. An anion counts only if it holds its electron, in ωB97M-V and at its own structure, since the energy of one that doesn't depends on the basis.", "CCSD(T)": "On BHandHLYP's determinant of the same state, in x2c-QZVPPall with diffuse s to f functions (on H, x2c-TZVPPall with diffuse s and p). The empty orbitals are cut to the natural ones with fillings over about 10⁻⁴, and MP2 adds the rest. The valence is correlated, with the outer core of groups 1 to 12 and the filled d shell of groups 13 and 14. It isn't extrapolated to a complete basis.", "shared_terms": "Every method's value includes the same spin–orbit shift, from two-component X2C with Boettger's screening, in a split-valence basis, with 30% exact and 70% non-collinear Slater exchange, whose spin part is scaled where a transition metal's spin would otherwise change. In tests that scaling itself lowered a state by up to 0.14 eV (2% of an ionisation energy), and which states had it isn't recorded. The shift can also miss much of a degenerate level's lowering, which matters most in small radicals of heavy metals. Adiabatic values and thresholds are for 0 K, with the same unscaled zero-point energies. Vertical ones have none. An affinity is positive where the anion lies below the neutral.", "neutrals_whose_search_was_refined_in_PBE0-D3(BJ)_in_dft": ["AgF"]}, "checks_against_measurements": ["On 24 measured vertical ionisation energies of transition metals' compounds (d⁰ and d¹⁰ halides and oxides, metallocenes and two carbonyls), ωB97M-V is off by a mean of 0.22 eV (2.3%), which passes the limit of 5% that was set beforehand, as do its trends. Its mean signed error is -0.7%, and its largest is 0.64 eV. Its differences between related molecules are 32% off, and 27 of the 30 that are clearly not zero have the right sign. The other methods' mean errors are PBE0-D3(BJ) 3.5% on 24, r²SCAN-D4 4.2% on 24, B2GP-PLYP-D3(BJ) 4.2% on 24, CCSD(T) 1.6% on 16.", "On 23 measured adiabatic ionisation energies of transition metals' compounds (small oxides, carbonyls, Cp compounds and three monofluorides), ωB97M-V is off by a mean of 0.22 eV (2.9%), which passes the limit of 5% that was set beforehand, as do its trends. It had no case like this one, so this counts as unchecked.", "On 36 measured adiabatic electron affinities of transition metals' compounds (mostly oxides and carbonyls, with only two halides), ωB97M-V is off by a mean of 0.20 eV (9.8%), which passes the limit of 12% that was set beforehand, as do its trends. It had no case like this one, so this counts as unchecked.", "On 14 measured vertical detachment energies (two thirds of them of metal halides' closed-shell anions), ωB97M-V is off by a mean of 0.13 eV (2.7%), but that is too few to judge. It gave no value for 1 more. Its mean signed error is -2.0%, and its largest is 0.22 eV. Its differences between related molecules are 17% off, and 5 of the 5 that are clearly not zero have the right sign. The other methods' mean errors are PBE0-D3(BJ) 11.1% on 14, r²SCAN-D4 15.0% on 14, B2GP-PLYP-D3(BJ) 5.4% on 14, CCSD(T) 1.2% on 14.", "On 16 measured thresholds of dissociative ionisation (of halomethanes, three hydrides and three carbonyls), ωB97M-V is off by a mean of 0.25 eV (2.1%), which passes the limit of 3% that was set beforehand, as do its trends. It had no case like this one, so this counts as unchecked.", "Vertical affinities and the other thresholds have no check of their own."], "check_of_the_search": "120 of these molecules, of up to 25 atoms, were drawn at random and calculated again from other starts, with twice the search. Of 63 main-group ones, 59 kept their ionisation energies and adiabatic affinity within 0.05 eV (about 0.5% of an ionisation energy), and in 1 a value changed by over 0.2 eV or only one search found the ion. Of 57 with a transition metal, 54 kept their ionisation energies and adiabatic affinity within 0.05 eV (about 0.5% of an ionisation energy), and in none a value changed by over 0.2 eV or only one search found the ion.", "check_in_a_second_code": "Psi4 1.11 repeated ωB97M-V's single points for 56 small molecules drawn at random, from its own first guess and with no search for the electronic state. Of 99 adiabatic ionisation energies and affinities, 88 agree within 0.02 eV (about 0.2% of an ionisation energy, or 1% of an affinity), and 9 differ by over 0.1 eV. In 8 of those Psi4's total energies are the higher, as they would be if it stopped in a higher state. The median difference is 0.3 meV. ", "doubts": ["Some of these results are doubtful; see the notes after them."], "ionisation": {"vertical_ionisation_energy": {"eV": {"ωB97M-V": 12.48, "PBE0-D3(BJ)": 12.26, "r²SCAN-D4": 11.9, "B2GP-PLYP-D3(BJ)": 12.86, "CCSD(T)": 12.79}, "agreement": "They agree on its sign, and span 0.96 eV (8% of ωB97M-V's).", "of_which_eV": {"spin–orbit": 0.0}}, "adiabatic_ionisation_energy": {"eV": {"ωB97M-V": 12.25, "PBE0-D3(BJ)": 12.27, "r²SCAN-D4": 12.4, "B2GP-PLYP-D3(BJ)": 12.44, "CCSD(T)": 12.5}, "agreement": "They agree on its sign, and span 0.25 eV (2% of ωB97M-V's).", "of_which_eV": {"zero-point": -0.05, "spin–orbit": 0.03}}, "the_ion's_relaxation_from_the_neutral's_structure_in_ωB97M-V_eV": -0.21, "the_orbital_that_is_emptied_in_ωB97M-V": {"percent_on": {"F 2p": 80, "Ag 4d": 19}, "rms_radius_Å": 1.9, "without_that_electron_it_is_a": "triplet"}}, "attachment": {"vertical_electron_affinity": {"eV": {"ωB97M-V": 4.25, "PBE0-D3(BJ)": 4.11, "r²SCAN-D4": 4.02, "B2GP-PLYP-D3(BJ)": 4.44, "CCSD(T)": 4.44}, "agreement": "They agree on its sign, and span 0.42 eV (10% of ωB97M-V's).", "of_which_eV": {"spin–orbit": -0.04}}, "adiabatic_electron_affinity": {"eV": {"ωB97M-V": 4.51, "PBE0-D3(BJ)": 4.31, "r²SCAN-D4": 4.19, "B2GP-PLYP-D3(BJ)": 4.64, "CCSD(T)": 4.62}, "agreement": "They agree on its sign, and span 0.45 eV (10% of ωB97M-V's).", "of_which_eV": {"zero-point": 0.02, "spin–orbit": -0.04}}, "anion's_vertical_detachment_energy": {"eV": {"ωB97M-V": 4.8, "PBE0-D3(BJ)": 4.6, "r²SCAN-D4": 4.43, "B2GP-PLYP-D3(BJ)": 4.97, "CCSD(T)": 4.99}, "agreement": "They agree on its sign, and span 0.56 eV (12% of ωB97M-V's).", "of_which_eV": {"spin–orbit": -0.04}}, "the_ion's_relaxation_from_the_neutral's_structure_in_ωB97M-V_eV": -0.24, "the_extra_electron's_orbital_in_the_relaxed_anion_in_ωB97M-V": {"percent_on": {"Ag 4d": 47, "F 2p": 30, "Ag 5s": 20}, "rms_radius_Å": 1.5, "without_that_electron_it_is_a": "doublet"}}, "breaking": {"a_threshold_is": "The least energy that an electron has to bring, for two parts at rest in their lowest forms. An ion can appear later than that, since no barrier or rate of breaking is calculated, and attachment happens only at the molecule's resonances, which aren't calculated either. A negative threshold means that the step gives out energy. To break a bond into neutrals or an ion pair, an electron usually has to excite the molecule first, which can take several eV more than the energy given. Only the breaks that are listed were calculated, and another, such as one within a ligand or the loss of H2 or HX, may need less.", "breaks": [{"parts": [{"species": "AgF", "name": "silver monofluoride", "spins": {"AgF": "singlet"}, "notes": ["Its ions weren't calculated here."]}, {"species": "F", "name": "fluorine atom", "spins": {"F": "doublet", "F⁺": "triplet", "F⁻": "singlet"}, "in_ωB97M-V_eV": {"adiabatic ionisation energy": 17.43, "adiabatic electron affinity": 3.34}}], "thresholds": [{"bond dissociation energy at 0 K": "AgF2 → AgF + F", "eV": {"ωB97M-V": 1.92, "PBE0-D3(BJ)": 2.05, "r²SCAN-D4": 2.45, "B2GP-PLYP-D3(BJ)": 1.86, "CCSD(T)": 1.92}, "agreement": "They agree on its sign, and span 0.59 eV (31% of ωB97M-V's).", "of_which_eV": {"zero-point": -0.06, "spin–orbit": 0.04}}, {"dissociative ionisation": "e⁻ + AgF2 → AgF + F⁺ + 2 e⁻", "eV": {"ωB97M-V": 19.35, "PBE0-D3(BJ)": 19.48, "r²SCAN-D4": 19.98, "B2GP-PLYP-D3(BJ)": 19.22, "CCSD(T)": 19.24}, "agreement": "They agree on its sign, and span 0.76 eV (4% of ωB97M-V's).", "of_which_eV": {"zero-point": -0.06, "spin–orbit": 0.05}, "dissociation_energy_of_AgF2⁺_into_these_in_ωB97M-V_eV": 7.11}, {"dissociative attachment": "e⁻ + AgF2 → AgF + F⁻", "eV": {"ωB97M-V": -1.41, "PBE0-D3(BJ)": -1.17, "r²SCAN-D4": -0.83, "B2GP-PLYP-D3(BJ)": -1.5, "CCSD(T)": -1.43}, "agreement": "They agree on its sign, and span 0.67 eV (48% of ωB97M-V's).", "of_which_eV": {"zero-point": -0.06, "spin–orbit": 0.05}, "dissociation_energy_of_AgF2⁻_into_these_in_ωB97M-V_eV": 3.1}]}], "notes": ["Some or all of the channels that give an ion of AgF are missing here, and they may need much less than those given."]}, "structures": [{"species": "AgF2", "spin": "doublet", "⟨S²⟩_in_ωB97M-V": 0.75, "starts_relaxed": {"by the learned potential": 8, "by DFT": 5}, "in_ωB97X-D3(BJ)": {"parts": [{"part": "Ag", "count": 1, "Hirshfeld_charge_e": 0.79, "Hirshfeld_spin": 0.75}, {"part": "F", "count": 2, "distances_Å": {"Ag–F": 1.906}, "Hirshfeld_charge_e": -0.4, "Hirshfeld_spin": 0.12}], "angles_degrees": {"F–Ag–F": [180]}, "zero_point_energy_eV": 0.094, "harmonic_wavenumbers_cm⁻¹": "165 168 551 634", "atoms_Å": "Ag 0.000 0.000 0.000; F -0.881 1.067 1.311; F 0.881 -1.070 -1.309"}}, {"species": "AgF2⁺", "spin": "triplet", "⟨S²⟩_in_ωB97M-V": 2.01, "spins_relaxed": ["singlet", "triplet", "quintet"], "electronic_energies_of_other_low_spins_over_this_one_eV": {"singlet": {"ωB97M-V": 0.01, "PBE0-D3(BJ)": 0.01, "r²SCAN-D4": 0.05, "B2GP-PLYP-D3(BJ)": 0.0, "note": "This is a mixture of spins (⟨S²⟩ is 1.01 in ωB97M-V), so the pure singlet's gap may differ much. It's probably about twice as large."}}, "starts_relaxed": {"by the learned potential": 48, "by DFT": 14}, "in_ωB97X-D3(BJ)": {"parts": [{"part": "Ag", "count": 1, "Hirshfeld_charge_e": 0.96, "Hirshfeld_spin": 0.47}, {"part": "F", "count": 1, "distances_Å": {"Ag–F": 1.933}, "Hirshfeld_charge_e": -0.11, "Hirshfeld_spin": 0.55}, {"part": "F", "count": 1, "distances_Å": {"Ag–F": 2.354}, "Hirshfeld_charge_e": 0.15, "Hirshfeld_spin": 0.98}], "angles_degrees": {"F–Ag–F": [180]}, "zero_point_energy_eV": 0.045, "harmonic_wavenumbers_cm⁻¹": "66 76 154 433", "atoms_Å": "Ag 0.000 0.000 0.000; F -0.897 1.079 1.329; F 1.090 -1.317 -1.618"}}, {"species": "AgF2⁻", "spin": "singlet", "starts_relaxed": {"by the learned potential": 20, "by DFT": 6}, "in_ωB97X-D3(BJ)": {"parts": [{"part": "Ag", "count": 1, "Hirshfeld_charge_e": 0.11}, {"part": "F", "count": 2, "distances_Å": {"Ag–F": 2.043}, "Hirshfeld_charge_e": -0.56}], "angles_degrees": {"F–Ag–F": [180]}, "zero_point_energy_eV": 0.069, "harmonic_wavenumbers_cm⁻¹": "128 130 389 468", "atoms_Å": "Ag 0.000 0.000 0.000; F -0.951 1.134 1.408; F 0.951 -1.134 -1.407"}}], "notes_on_the_results": {"doubts": ["The singlet of AgF2⁺ lies too close to its triplet to be sure of its spin.", "In r²SCAN-D4 the adiabatic ionisation energy is above the vertical one, by up to 0.52 eV in electronic energy, which a method's own lowest structures and states couldn't give. These are single points on ωB97X-D3(BJ)'s, so at least one of the two values is poor there."]}, "run_times": ["search over shapes, conformers and spins, with the learned potential OrbMol-v2 (3 atoms): 12 s on 4 vCPUs (AMD EPYC).", "ωB97X-D3(BJ) relaxations of a neutral species, with its vibrations, and its single points in four functionals and with spin–orbit coupling, and its ions at that structure, its Hartree–Fock orbitals and its dipole in small fields, in PySCF, 2 runs (1 to 3 atoms): 14 to 367 s each on 4 vCPUs (AMD EPYC).", "CCSD(T) in a quadruple-zeta basis, in PySCF, 6 runs (3 atoms): 55 to 203 s each on 16 vCPUs (AMD EPYC, Intel Xeon).", "search over the ions' shapes, conformers and spins, with the learned potential OrbMol-v2 (3 atoms): 27 s on 4 vCPUs (AMD EPYC).", "ωB97X-D3(BJ) relaxations of a cation, with its vibrations, and its single points in four functionals and with spin–orbit coupling, in PySCF, 2 runs (1 to 3 atoms): 10 to 464 s each on 4 vCPUs (AMD EPYC).", "ωB97X-D3(BJ) relaxations of an anion, with its vibrations, and its single points in four functionals and with spin–orbit coupling, in PySCF, 2 runs (1 to 3 atoms): 13 to 173 s each on 4 vCPUs (AMD EPYC).", "ωB97X-D3(BJ) relaxations of a neutral species, with its vibrations, and its single points in four functionals and with spin–orbit coupling, in PySCF (2 atoms): 34 s on 4 vCPUs (AMD EPYC).", "CCSD(T) in a quadruple-zeta basis, in PySCF (2 atoms): 24 s on 8 vCPUs (AMD EPYC).", "CCSD(T) in a quadruple-zeta basis, in PySCF, 3 runs (1 atoms): 7 to 8 s each on 4 vCPUs (AMD EPYC)."]}